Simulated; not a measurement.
{"formula": "Mg3ZnO4", "space_group": "R-3m", "property": "shifts of the vibrations at Γ with pressure", "method": {"name": "harmonic modes at Γ, from force constants by perturbation theory in r²SCAN, in cells with 2% less and more volume, with the shape and atoms relaxed", "program": "The DFT code, with our own scripts for the modes and their slopes", "known_error": "In our tests on 14 insulators without moments, half of 62 measured slopes, all under 10 cm⁻¹ per GPa, were met within 0.4, and nine in ten within 1.1."}, "notes": ["A Grüneisen parameter is −d ln ν/d ln V, and a slope is that times the frequency over the bulk modulus, both at zero pressure and 0 K.", "In our tests, two codes' Grüneisen parameters differed by up to 0.15 for lines above 170 cm⁻¹, and mostly by up to 0.4 for those from 90 to 150, and none under 90 was compared. For a line near 90 cm⁻¹ that pressure softens fast, they were −5.9 and −4.4.", "Polar modes are taken at their transverse frequencies.", "The remaining notes are on the crystal's structure and ground state.", "The gap in r²SCAN is typically 20 to 30% too narrow, by our tests."], "structure": {"cell": {"a": 2.987, "c": 29.208}, "sites": [["Mg", "3a", 0, 0, 0], ["Mg", "6c", 0, 0, 0.2503], ["Zn", "3b", 0, 0, 0.5], ["O", "6c", 0, 0, 0.1237], ["O", "6c", 0, 0, 0.3748]], "relaxed_in": "r²SCAN", "starting_structure": "a calculated one from the Materials Project"}, "values": {"highest_mode_slope_cm-1_per_GPa": 4.1, "highest_mode_gruneisen_parameter": 1.06, "least_gruneisen_parameter_of_modes_from_50_cm-1": 1.05, "modes": [{"frequency_cm-1": 126, "symmetry": "Eu", "allowed_in": "infrared", "gruneisen_parameter": 2.5, "slope_cm-1_per_GPa": 1.8, "kinetic_energy_and_motion": "Zn 62%, Mg 24%"}, {"frequency_cm-1": 157, "symmetry": "Eg", "allowed_in": "Raman", "gruneisen_parameter": 2.2, "slope_cm-1_per_GPa": 2.0, "kinetic_energy_and_motion": "Mg 58%, O 42%"}, {"frequency_cm-1": 234, "symmetry": "Eu", "allowed_in": "infrared", "gruneisen_parameter": 2.24, "slope_cm-1_per_GPa": 3.0, "kinetic_energy_and_motion": "Mg 67%, O 28%"}, {"frequency_cm-1": 255, "symmetry": "A2u", "allowed_in": "infrared", "gruneisen_parameter": 1.15, "slope_cm-1_per_GPa": 1.7, "kinetic_energy_and_motion": "Zn 54%, O 27%, Mg 19%"}, {"frequency_cm-1": 323, "symmetry": "A1g", "allowed_in": "Raman", "gruneisen_parameter": 1.07, "slope_cm-1_per_GPa": 2.0, "kinetic_energy_and_motion": "Mg 59%, O 41%"}, {"frequency_cm-1": 332, "symmetry": "Eg", "allowed_in": "Raman", "gruneisen_parameter": 2.31, "slope_cm-1_per_GPa": 4.5, "kinetic_energy_and_motion": "O 87%"}, {"frequency_cm-1": 343, "symmetry": "Eu", "allowed_in": "infrared", "gruneisen_parameter": 2.43, "slope_cm-1_per_GPa": 4.8, "kinetic_energy_and_motion": "O 63%, Mg 35%; stretches Mg–O"}, {"frequency_cm-1": 365, "symmetry": "A2u", "allowed_in": "infrared", "gruneisen_parameter": 2.41, "slope_cm-1_per_GPa": 5.1, "kinetic_energy_and_motion": "O 62%, Mg 36%; stretches Mg–O"}, {"frequency_cm-1": 379, "symmetry": "Eg", "allowed_in": "Raman", "gruneisen_parameter": 2.29, "slope_cm-1_per_GPa": 5.0, "kinetic_energy_and_motion": "O 71%, Mg 29%; stretches Mg–O"}, {"frequency_cm-1": 389, "symmetry": "Eu", "allowed_in": "infrared", "gruneisen_parameter": 2.43, "slope_cm-1_per_GPa": 5.5, "kinetic_energy_and_motion": "O 63%, Mg 37%; stretches Mg–O"}, {"frequency_cm-1": 487, "symmetry": "A2u", "allowed_in": "infrared", "gruneisen_parameter": 1.05, "slope_cm-1_per_GPa": 3.0, "kinetic_energy_and_motion": "Mg 73%, O 17%"}, {"frequency_cm-1": 568, "symmetry": "A1g", "allowed_in": "Raman", "gruneisen_parameter": 1.17, "slope_cm-1_per_GPa": 3.8, "kinetic_energy_and_motion": "O 100%"}, {"frequency_cm-1": 641, "symmetry": "A2u", "allowed_in": "infrared", "gruneisen_parameter": 1.07, "slope_cm-1_per_GPa": 4.0, "kinetic_energy_and_motion": "O 61%, Mg 36%; stretches Mg–O"}, {"frequency_cm-1": 670, "symmetry": "A1g", "allowed_in": "Raman", "gruneisen_parameter": 1.06, "slope_cm-1_per_GPa": 4.1, "kinetic_energy_and_motion": "O 60%, Mg 40%; stretches Mg–O"}], "bulk_modulus_GPa": 173, "percent_change_of_axes_for_1_percent_of_volume": {"a": 0.34, "c": 0.33}}, "ground_state": {"method": "r²SCAN", "program": "dft", "energy_above_hull_meV_per_atom": 26, "magnetic_order": "none"}, "notes_on_the_results": {"notes": ["A separate calculation of its harmonic spectrum, by frozen waves, found no imaginary mode at its own wavevectors."]}, "run_times": {"this_property": ["r²SCAN relaxation in a fixed cell, 5 runs (8 atoms, 675 k-points): from 4 s (1 step) to 8 s (4 steps) on 16 vCPUs (AMD EPYC), summing to 29 s.", "r²SCAN DFPT Γ-point phonons with their ground state, 3 runs (8 atoms, 128 k-points): 20 s each on 4 vCPUs (AMD EPYC), summing to 60 s.", "Together these used 12 vCPU-minutes."]}}